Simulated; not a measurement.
{"formula": "Lu2Ge2O7", "space_group": "P4_12_12", "property": "band gap", "method": {"name": "HSE06, without phonons or spin–orbit coupling, but for the values that name the coupling", "program": "dft"}, "notes": ["The change that spin–orbit coupling makes to the gap is from HSE06 made self-consistent with it.", "The remaining notes are on the crystal's structure and ground state.", "A real form can lie above another if it is made at high pressure or temperature. DFT can also misrank two forms, as r²SCAN puts rutile above anatase, and hcp Co above bcc."], "values": {"band_gap_eV": 5.65, "gap_type": "direct", "valence_top_at": "Γ", "conduction_bottom_at": "Γ", "least_direct_gap_eV": 5.65, "band_gap_with_spin_orbit_eV": 5.64, "least_direct_gap_with_spin_orbit_eV": 5.64}, "structure": {"cell": {"a": 6.725, "c": 12.236}, "sites": [["Lu", "8b", 0.1271, 0.3559, 0.1143], ["Ge", "8b", 0.101, 0.1497, 0.6322], ["O", "4a", 0.8045, 0.8045, 0], ["O", "8b", 0.0362, 0.0783, 0.8709], ["O", "8b", 0.0646, 0.6623, 0.1793], ["O", "8b", 0.1429, 0.3217, 0.2938]], "relaxed_in": "r²SCAN", "starting_structure": "a calculated one from the Materials Project"}, "ground_state": {"method": "r²SCAN", "program": "dft", "energy_above_hull_meV_per_atom": 18, "band_gap_eV": 4.41, "magnetic_order": "none"}, "notes_on_the_results": {"notes": ["The remaining notes are on the crystal's structure and ground state.", "The crystal lies 18 meV per atom above another structure of this formula, one built by analogy with a form of Ho₂Ge₂O₇, in space group Fd-3m."], "on_the_method": {"known_error": "In our tests on crystals other than halides to which it gave 4 to 6 eV, HSE06 missed 14 measured band gaps by 0.4 eV on average, nearly always too narrow, and 28 edges of absorption by as much, either way."}}, "run_times": {"this_property": ["HSE06 single point (44 atoms, 8 k-points): 1.7 min on 16 vCPUs (AMD EPYC).", "r²SCAN+SOC single point with band energies (44 atoms, 18 k-points, with a search for the band edges over many further k-points): 38 min on 16 vCPUs (AMD EPYC).", "HSE06+SOC single point with band energies (44 atoms, 8 k-points, bands at 1 k-point): 25 min on 32 vCPUs (Intel Xeon).", "Together these used 24 vCPU-hours."]}}